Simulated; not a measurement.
{"formula": "SrPd4Pt", "space_group": "Cmmm", "property": "electric field gradients and quadrupole couplings", "method": {"name": "r²SCAN", "program": "our DFT code", "known_error": "These runs use's own PAW data, which differ from the ground state's."}, "notes": ["The gradients are for atoms at rest. Vzz is the tensor's principal value of largest size. A coupling is the size of eQVzz/h, for the isotope's tabulated quadrupole moment Q (Stone, IAEA, INDC(NDS)-0833, 2021). A site's number counts its element's sites in the structure's order.", "Spin–orbit coupling is left out, which can move the gradients at and beside Pt. In our tests it moved some heavy elements' by next to nothing, and Bi's in Bi₂Se₃ by over half.", "We haven't compared a gradient at Pt with measurement, so the known error doesn't cover it."], "caution": "Some of these results are doubtful; see the notes after them.", "values": {"sites": {"Sr": {"Vzz_1e21_V_per_m2": 4.93, "asymmetry": 0.07, "isotope": "87Sr", "quadrupole_coupling_size_MHz": 36.4, "highest_NQR_line_MHz": 6.06}, "Pd1": {"Vzz_1e21_V_per_m2": -2.38, "asymmetry": 0.93, "isotope": "105Pd", "quadrupole_coupling_size_MHz": 38.0, "highest_NQR_line_MHz": 10.2}, "Pd2": {"Vzz_1e21_V_per_m2": -1.97, "asymmetry": 0.93, "isotope": "105Pd", "quadrupole_coupling_size_MHz": 31.5, "highest_NQR_line_MHz": 8.43}, "Pt": {"Vzz_1e21_V_per_m2": 8.17, "asymmetry": 0.78, "Vzz_axis": "along a"}}}, "structure": {"cell": {"a": 5.431, "b": 9.327, "c": 4.395}, "sites": [["Sr", "2a", 0, 0, 0], ["Pd", "4f", 0.25, 0.25, 0.5], ["Pd", "4i", 0, 0.3359, 0], ["Pt", "2c", 0.5, 0, 0.5]], "relaxed_in": "r²SCAN", "starting_structure": "a guess, made by putting other elements into another crystal's structure, and relaxing or resizing it with learned potentials"}, "ground_state": {"method": "r²SCAN", "program": "our DFT code", "energy_above_hull_meV_per_atom": 1, "magnetic_order": "none"}, "notes_on_the_results": {"notes": ["By Löwdin's projections in our DFT code, Pt's d orbitals hold 9.00 electrons, and dxy + dx²−y² − (dxz + dyz)/2 − dz² is −0.21, with z along the axis of Vzz. These counts move charge from anions to cations, so they compare only between sites with like neighbours, and to about 0.03 electron. A positive imbalance makes Vzz more positive, but uneven p orbitals, which aren't counted, often outweigh it.", "The gradient at Pd1, Pd2 and Pt is what is left of large parts that cancel. In our repeats of gradients over 0.3 × 10²¹ V/m² that passed our other checks, our DFT code's and VASP's sizes differed by over a quarter at 3 of 36 sites of Pd.", "At Sr, Pd1 and Pd2, a coarser mesh of k-points may change the gradient by up to a quarter, or by 0.04 × 10²¹ V/m² where it is small.", "Where the asymmetry is near 1, Vzz's sign and axis say little."]}, "run_times": {"this_property": ["Our DFT code, r²SCAN single point with electric field gradients (6 atoms, 3,510 k-points): 96 s on 4 vCPUs (Intel Xeon).", "Our DFT code, r²SCAN single point with electric field gradients on a coarser k-mesh as a check (6 atoms, 1,728 k-points): 68 s on 4 vCPUs (Intel Xeon).", "Our DFT code, r²SCAN single point (6 atoms, 891 k-points): 24 s on 4 vCPUs (AMD EPYC).", "Together these used 13 vCPU-minutes."]}}